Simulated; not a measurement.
{"formula": "K2Sn2O3", "space_group": "I2_13", "property": "electric field gradients and quadrupole couplings", "method": {"name": "r²SCAN", "program": "dft", "known_error": "In our tests on 74 crystals, 83 quadrupole couplings of various elements lay typically 10% from the measured ones, and within 25% four times in five, though small ones can be far off."}, "notes": ["The gradients are for atoms at rest. Vzz is the tensor's principal value of largest size. A coupling is the size of eQVzz/h, for the isotope's tabulated quadrupole moment Q (Stone, IAEA, INDC(NDS)-0833, 2021).", "Spin–orbit coupling is left out, which can move the gradients at and beside Sn. In our tests it moved some heavy elements' by next to nothing, and Bi's in Bi₂Se₃ by over half.", "The remaining notes are on the crystal's structure and ground state.", "The gap in r²SCAN is typically 20 to 30% too narrow, by our tests."], "structure": {"cell": {"a": 8.362}, "sites": [["K", "8a", 0.0093, 0.0093, 0.0093], ["Sn", "8a", 0.2449, 0.2449, 0.2449], ["O", "12b", 0.2668, 0, 0.25]], "relaxed_in": "r²SCAN", "starting_structure": "a calculated one from the Materials Project"}, "values": {"sites": {"K": {"Vzz_1e21_V_per_m2": 0.27, "asymmetry": 0.0, "Vzz_axis": "along ⟨111⟩", "isotope": "39K", "quadrupole_coupling_size_MHz": 0.395, "highest_NQR_line_MHz": 0.198}, "Sn": {"Vzz_1e21_V_per_m2": -21.8, "asymmetry": 0.0}, "O": {"Vzz_1e21_V_per_m2": 9.18, "asymmetry": 0.01, "isotope": "17O", "quadrupole_coupling_size_MHz": 5.68, "highest_NQR_line_MHz": 1.71}}}, "ground_state": {"method": "r²SCAN", "program": "dft", "energy_above_hull_meV_per_atom": 0, "magnetic_order": "none"}, "notes_on_the_results": {"notes": ["Among the atoms of K, Vzz lies along 4 different directions."]}, "run_times": {"this_property": ["r²SCAN single point with electric field gradients (14 atoms, 5×5×5 k-mesh): 15 s on 4 vCPUs (AMD EPYC)."]}}